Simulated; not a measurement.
{"formula": "HfTiO4", "space_group": "I-4m2", "property": "surface energy and band edges", "of": {"face": "(1 0 0)", "termination": "HfTiO4, with HfTiO4 at 1.94 Å beneath it as cut"}, "method": {"name": "r²SCAN on a slab, with HSE06 for the band edges that are marked so", "program": "dft", "known_error": "In our tests on ten faces, ionisation energies were on average 0.4 eV off in HSE06 and 0.8 in r²SCAN, and up to 1.1 and 1.7 too low (MgO), and seven faces' affinities 0.3 and 0.4 eV off on average, and up to 0.9 and 1.2; the surface energy is untested."}, "notes": ["The band edges are the crystal's own, and leave out the face's states in the gap.", "The cut breaks 5.1 Hf–O (2.02 Å) and 5.1 Ti–O (1.98 Å) bonds per nm², for the two new faces together.", "The slab is bare and stoichiometric. A learned potential (PET-OMat) chose its cut and starting positions, from which r²SCAN relaxed it, with its middle held. A reconstruction may have been missed.", "The values leave out spin–orbit coupling.", "The remaining notes are on the crystal's structure and ground state.", "The gap in r²SCAN is typically 20 to 30% too narrow, by our tests."], "caution": "Some of these results are doubtful; see the notes after them.", "values": {"surface_energy_J_per_m2": 0.9, "ionisation_energy_eV": 6.88, "electron_affinity_eV": 4.25, "ionisation_energy_hse06_eV": 7.57, "electron_affinity_hse06_eV": 3.8, "gap_at_face_eV": 2.44, "filled_surface_states_above_valence_top_eV": 0.19, "tensile_surface_stress_averaged_over_directions_N_per_m": 2.0, "outer_atoms_move_out_from_slab_middle_A": {"Ti": -0.26, "O": {"least": -0.1, "greatest": 0.47}, "Hf": 0.02}}, "structure": {"cell": {"a": 3.889, "c": 10.081}, "sites": [["Hf", "2a", 0, 0, 0], ["Ti", "2c", 0, 0.5, 0.25], ["O", "4e", 0, 0, 0.2131], ["O", "4f", 0, 0.5, 0.0546]], "relaxed_in": "r²SCAN", "starting_structure": "a calculated one from the Open Quantum Materials Database", "slab": {"atoms": 54, "thickness_A": 17.5, "surface_cell": {"a": 3.89, "b": 10.08, "gamma": 90.0}}}, "ground_state": {"method": "r²SCAN", "program": "dft", "energy_above_hull_meV_per_atom": 46, "magnetic_order": "none"}, "notes_on_the_results": {"notes": ["The surface stress isn't converged with thickness: a thinner slab gives 1.5 N/m.", "The remaining notes are on the crystal's structure and ground state.", "Another structure of this formula, one from the Materials Project in space group P1, lies 17 meV per atom below the crystal."]}, "run_times": {"this_property": ["The learned potential PET-OMat, first guess at the structure, which DFT may not use (6 atoms): 9 s on 4 vCPUs (Intel Xeon).", "The learned potential PET-OMat, screening and relaxations of candidate slabs, 3 runs (at most 128 atoms): from 73 s (1 face) to 5.5 min (12 faces) on 16 vCPUs (AMD EPYC), summing to 8.0 min.", "r²SCAN relaxation in a fixed cell, 6 runs (cell with vacuum): from 10 s (18 atoms, 25 k-points, 5 steps) to 45 s (54 atoms, 10 k-points, 9 steps) on 16 vCPUs (AMD EPYC), summing to 2.2 min.", "r²SCAN single point, 11 runs: from 7 s (6 atoms, 180 k-points) to 43 s (36 atoms, 12 k-points, cell with vacuum) on 4 vCPUs (AMD EPYC), summing to 4.1 min.", "r²SCAN single point, 3 runs (cell with vacuum): from 22 s to 33 s (both of those: 36 atoms, 36 k-points) on 16 vCPUs, summing to 80 s.", "r²SCAN single point with band energies, 3 runs (cell with vacuum): from 22 s (24 atoms, 36 k-points, bands at 39 k-points) to 53 s (36 atoms, 36 k-points, bands at 43 k-points) on 16 vCPUs (AMD EPYC), summing to 2.1 min.", "r²SCAN single point with band energies (6 atoms, 147 k-points, bands at 1 k-point): 5 s on 4 vCPUs (AMD EPYC).", "HSE06 single point with band energies (6 atoms, 147 k-points, bands at 4 k-points): 11 s on 16 vCPUs (AMD EPYC).", "HSE06 single point, 3 runs (cell with vacuum): from 28 s (18 atoms, 16 k-points) to 74 s (36 atoms, 8 k-points) on 16 vCPUs (AMD EPYC), summing to 2.4 min.", "Together these used 4.6 vCPU-hours.", "These runs were for 3 cuts of its faces together."]}}